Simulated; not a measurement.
{"formula": "Co3FeS4", "space_group": "P-43m", "property": "relaxed structure and formation energy", "method": {"name": "r²SCAN", "program": "dft", "known_error": "On magnetic metals in our tests, it missed measured formation enthalpies by 0.08 eV per atom and volumes by 2% on average. Its competing phases and elements may have used any of our builds. Put on one zero, their energies agreed within 0.13 meV per atom in nine of ten, but about one magnetic run in fifty ended in another state."}, "notes": ["A learned potential took the relaxation's first steps, and DFT finished it. No distortion of lower symmetry was looked for, except any that an order of spins or orbitals brings, so the crystal may be unstable against one.", "The hull is built from a list of measured and predicted phases of these elements, in the same method. Most of those were relaxed by a learned potential and then loosely by DFT, which in a few left the potential's cell as it was.", "In our tests the cohesive energies of 22 transition metals missed by 0.4 eV per atom on average, and a compound carries its elements' errors in proportion.", "The states at the Fermi level are averaged over about 0.1 eV.", "Our list of phases has no other structure of this formula, so none was compared.", "Without a U, r²SCAN can turn an insulating sulfide or selenide with moments into a metal, as r²SCAN did GaV₄S₈ in our tests, though most such metals had no gap in HSE06 either.", "r²SCAN can give a metal moments that are too large, or that the real one lacks, and can choose the wrong order."], "structure": {"cell": {"a": 5.256}, "sites": [["Co", "3c", 0, 0.5, 0.5], ["Fe", "1b", 0.5, 0.5, 0.5], ["S", "4e", 0.2546, 0.2546, 0.2546]], "relaxed_in": "r²SCAN", "before_relaxation": {"source": "a calculated one from the Alexandria database", "space_group": "P-43m", "cell": {"a": 5.063}, "sites": [["Co", "3c", 0, 0.5, 0.5], ["Fe", "1b", 0.5, 0.5, 0.5], ["S", "4e", 0.2545, 0.2545, 0.2545]]}}, "values": {"formation_energy_eV_per_atom": -0.443, "energy_above_hull_meV_per_atom": 77, "cohesive_energy_eV_per_atom": 4.28, "band_gap_eV": 0.0, "states_at_fermi_level_per_eV_per_atom": 0.37, "unenhanced_sommerfeld_coefficient_mJ_per_K2_per_mol_of_atoms": 0.86, "density_g_per_cm3": 4.13, "volume_Å3_per_atom": 18.15, "magnetic_order": "ferrimagnetic", "kind_of_order_is_decided_in_this_method": true, "net_moment_μB_per_formula_unit": 3.0, "dimensions_of_bonding": 3, "is_polar": false, "nearest_neighbours_Å": {"Fe–S": 2.23, "Co–S": 2.26}, "neighbours": {"Co": "4 S at 2.26 Å and 2 Fe at 2.63 Å [CoS₄ tetrahedron]", "Fe": "4 S at 2.23 Å and 6 Co at 2.63 Å [FeS₄ tetrahedron]", "S": "1 Fe at 2.23 Å and 3 Co at 2.26 Å"}, "shortest_distances_of_other_pairs_Å": {"Co–Co": 3.72}, "lowest_mixture_of_other_formulas": [{"formula": "CoS", "space_group": "F-43m", "share_of_atoms": 0.75, "formation_energy_eV_per_atom": -0.51, "structure_is_from": "our own calculations"}, {"formula": "FeS", "space_group": "P4/nmm", "share_of_atoms": 0.25, "formation_energy_eV_per_atom": -0.55, "structure_is_from": "the Materials Project"}], "energy_above_that_mixture_meV_per_atom": 77}, "notes_on_the_results": {"notes": ["Through its 4 S, Co shares edges with 2 Fe, and corners with 8 Co (Co–S–Co 110°). Through its 4 S, Fe shares edges with 6 Co.", "The formation energy is relative to ferromagnetic fcc Co (lower in r²SCAN than its usual form), ferromagnetic bcc Fe and orthorhombic S₈."]}, "run_times": {"relaxation_and_ground_state": ["The learned potential PET-OMat, first guess at the structure, which DFT may not use (8 atoms): 7 s on 4 vCPUs (AMD EPYC).", "r²SCAN single point (8 atoms, 5×5×5 k-mesh, spin-polarised): 94 s on 4 vCPUs (AMD EPYC).", "r²SCAN relaxation, 2 runs (spin-polarised, 6 steps): 21 s (8 atoms, 500 k-points) and 25 s (16 atoms, 72 k-points) on 16 vCPUs.", "r²SCAN relaxation (8 atoms, 256 k-points, 6 steps): 12 s on 4 vCPUs (AMD EPYC).", "r²SCAN single point, 8 runs (8 atoms): from 10 s (500 k-points, light settings) to 29 s (500 k-points, spin-polarised, light settings) on 4 vCPUs (AMD EPYC), summing to 2.4 min.", "r²SCAN single point, 5 runs (16 atoms, spin-polarised): from 12 s (6×6×6 k-mesh, light settings) to 69 s (432 k-points) on 16 vCPUs (AMD EPYC), summing to 2.2 min.", "r²SCAN single point with band energies (8 atoms, 864 k-points, bands at 78 k-points, spin-polarised): 14 s on 16 vCPUs (AMD EPYC).", "r²SCAN single point with band energies, 2 runs (8 atoms, 864 k-points, spin-polarised): 23 s (bands at 6 k-points) and 25 s (bands at 17 k-points) on 4 vCPUs (AMD EPYC).", "Together these used 72 vCPU-minutes."]}}